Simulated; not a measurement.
{"formula": "DyPd2Si2", "space_group": "I4/mmm", "property": "electron–phonon coupling and superconductivity", "method": {"name": "Harmonic phonons and their coupling to the electrons by linear response in r²SCAN, without spin–orbit coupling, and then the isotropic Eliashberg equations, with an assumed μ* of 0.13, the conventional value (arXiv:cond-mat/9604124), which we take at the phonons' root mean square energy", "program": "our DFT code", "known_error": "In our tests on 39 superconductors it gave 0.3 to 5.5 times the measured transition temperature, and typically 1.3 times, on 20 its λ was typically 1.5 times the value inferred from experiment, and a few metals that hardly superconduct, or don't, got transitions of up to 12 K, but no crystal in those tests has 4f moments."}, "notes": ["The mesh of phonons stands for a supercell 12 Å wide. The electrons' smearing of 0.4 eV, with which the phonons were calculated, can hide a weak charge-density wave. For the sums over the Fermi surface, the phonons and their coupling were interpolated onto a much denser mesh.", "Spin fluctuations are left out, and if they are strong here they would lower the transition, or remove it. The 4f moments of Dy, which would break the pairs and could remove any transition, are left out.", "A transition temperature of zero means that none was found down to 0.1 K.", "Our own script gets the gap at 0 K, which is Δ and not 2Δ, from the isotropic transition by Mitrović's fit, the coherence length from that gap, and the penetration depth from λ and the plasma energy, as means over directions for a crystal without defects.", "The remaining notes are on the crystal's structure and ground state.", "Dy is calculated as trivalent, with its 4f electrons held in the core, so their moment and levels are left out. Its PAW file is pslibrary's, regenerated with an added f projector that was set by agreement with VASP."], "caution": "Some of these results are doubtful; see the notes after them.", "structure": {"cell": {"a": 4.129, "c": 9.902}, "sites": [["Dy", "2a", 0, 0, 0], ["Pd", "4d", 0, 0.5, 0.25], ["Si", "4e", 0, 0, 0.3831]], "relaxed_in": "r²SCAN", "starting_structure": "a calculated one from the Materials Project"}, "values": {"electron_phonon_coupling_lambda": 0.39, "lambda_by_the_element_that_moves": {"Dy": 0.11, "Pd": 0.18, "Si": 0.1}, "three_lowest_branches_share_of_lambda_percent": 33, "most_strongly_coupled_share_of_the_zone_that_gives_half_of_lambda_percent": 44, "superconducting_temperature_without_4f_moments_K": 0.24, "superconducting_temperature_at_other_mu_star_without_4f_moments_K": {"0.10": 0.59, "0.16": 0}, "superconducting_temperature_anisotropic_without_4f_moments_K": 0.29, "superconducting_temperature_by_mcmillans_formula_without_4f_moments_K": 0.29, "superconducting_temperature_by_allen_and_dynes_formula_without_4f_moments_K": 0.29, "superconducting_gap_without_4f_moments_meV": 0.037, "london_penetration_depth_without_4f_moments_nm": 41, "coherence_length_without_4f_moments_nm": 2900, "sommerfeld_coefficient_with_phonon_enhancement_mJ_per_K2_per_mol_of_formula_units": 6.7, "states_of_both_spins_at_fermi_level_per_eV_per_atom": 0.41, "plasma_energy_eV": 5.6, "root_mean_square_fermi_speed_1e6_m_per_s": 0.7, "coupling_weighted_logarithmic_mean_phonon_energy_meV": 16, "coupling_weighted_root_mean_square_phonon_energy_meV": 23, "lambda_times_mean_square_phonon_energy_meV2": 200, "phonon_energy_below_which_half_of_lambda_lies_meV": 13, "highest_phonon_energy_meV": 57}, "ground_state": {"method": "r²SCAN", "program": "our DFT code", "energy_above_hull_meV_per_atom": 0, "magnetic_order_without_4f_moments": "none"}, "notes_on_the_results": {"notes": ["The anisotropic transition temperature is from equations that let the gap vary over the Fermi surface, and follow the density of states away from the Fermi level. At a quarter of that temperature, the middle 90% of the states at the Fermi level have gaps of 0.029 to 0.057 meV, a spread of 70% of their mean. With a transition under 1 K, that spread is unsure, and isn't among the values.", "With an eighth of the points on the mesh for the Fermi surface, λ comes out within 1%, and the transition within 0.1 K. The full mesh's density of states is within 3% of the converged one. The phonons' own mesh wasn't refined. At q = (0.5, 0, 0.5) in the reciprocal axes of the cell that is given, where a distortion would double the primitive cell, the phonons are merely interpolated, so an instability there could be missed.", "The remaining notes are on the crystal's structure and ground state.", "Learned potentials relaxed some other structures of this formula and put them higher, and DFT didn't calculate them, so one may still be lower."]}, "run_times": {"this_property": ["Our DFT code, r²SCAN single point, 2 runs (5 atoms): 4 s (128 k-points) and 9 s (1,125 k-points) on 4 vCPUs (AMD EPYC).", "Our DFT code, r²SCAN relaxation (5 atoms, 512 k-points, 3 steps): 9 s on 4 vCPUs (AMD EPYC).", "Our DFT code, r²SCAN DFPT electron–phonon coupling with its ground state, Boltzmann resistivity and Eliashberg equations (5 atoms, 432 k-points, 16-point q-mesh, 16,000-point fine k- and q-mesh): 44 min on 16 vCPUs (AMD EPYC).", "Together these used 12 vCPU-hours."]}}